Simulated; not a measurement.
{"formula": "AgScTe2", "space_group": "R3m", "property": "piezoelectric response", "method": {"name": "r²SCAN+rVV10, from the Berry phases and stresses of strained cells, the Born charges and the vibrations at Γ, at 0 K, with the response to a field in r²SCAN", "program": "dft", "known_error": "In our tests of r²SCAN on three crystals like wurtzite, d₃₃ was 2 to 20% from the measured one, and a soft crystal's coefficients, or those whose electrons' and atoms' parts largely cancel, can be much further off."}, "notes": ["The coefficients are the independent ones of one domain, in Voigt's notation, with x along a and y in the plane of a and b. e is for a held strain, and d for a free crystal. Both change sign in the inverted crystal.", "The remaining notes are on the crystal's structure and ground state.", "r²SCAN+rVV10 puts Cu's and Ag's filled d levels too high, so such a compound's gap is typically 0.6 to 1.1 eV too narrow, and can close.", "With spin–orbit coupling a gap in r²SCAN+rVV10 is usually too narrow, so it needn't be nearer the real one than the gap without."], "caution": "Some of these results are doubtful; see the notes after them.", "structure": {"cell": {"a": 4.229, "c": 22.278}, "sites": [["Ag", "3a", 0, 0, 0], ["Sc", "3a", 0, 0, 0.1425], ["Te", "3a", 0, 0, 0.3983], ["Te", "3a", 0, 0, 0.879]], "relaxed_in": "r²SCAN+rVV10", "starting_structure": "a calculated one from the Open Quantum Materials Database"}, "values": {"largest_longitudinal_e_C_per_m2": 0.3, "largest_longitudinal_d_pC_per_N": 12.5, "largest_shear_d_pC_per_N": 23.5, "size_of_hydrostatic_d_pC_per_N": 2.4, "largest_longitudinal_g_mV_m_per_N": 73.3, "largest_thickness_coupling_k2_percent": 0.8, "largest_shear_thickness_coupling_k2_percent": 2.1, "largest_clamped_film_e31f_C_per_m2": 0.39, "largest_harvesting_figure_GPa": 0.81, "e_C_per_m2": {"e15": 0.13, "e22": -0.21, "e31": 0.17, "e33": -0.15}, "d_pC_per_N": {"d15": 19.3, "d22": -6.7, "d31": 3.3, "d33": -4.2}, "elastic_constants_GPa": {"C11": 74.9, "C12": 33.4, "C13": 44.2, "C33": 105, "C44": 9.3, "C14": -3.6}}, "ground_state": {"method": "r²SCAN+rVV10", "program": "dft", "energy_above_hull_meV_per_atom": 21, "magnetic_order": "none"}, "notes_on_the_results": {"notes": ["The longitudinal e is largest in size along (x, y, z) = (0.00, −0.93, 0.36), at +0.30 C/m². Of that, −0.05 comes from the electrons with the atoms held, and +0.35 from the atoms' shifts, to which the vibration at 168 cm⁻¹ (82% Sc and 18% Te, by kinetic energy) gives +0.53.", "A plate's most nearly longitudinal thickness vibration has a coupling k² of up to 0.8%, with the plate's normal along (x, y, z) = (0.00, −0.91, 0.41). Along it, the static permittivity with the cell held is 19.2, and the stiffness against stretching is 68 GPa. A shear thickness vibration's k² is up to 2.1%, with the normal along a. Its motion is along (x, y, z) = (0.00, 0.27, 0.96), with an e of 0.18 C/m² in size and a stiffness at zero field of 8.3 GPa. The static permittivity along that normal is 20.6.", "In a film that its substrate holds in the plane, the transverse coefficient e₃₁,f, which is the charge on its faces for a stretch in the plane, is up to 0.39 C/m² in size, with the film's normal along (x, y, z) = (0.00, −1.00, 0.06). With that normal, e₃₁,f is −0.39 C/m² for a stretch along (x, y, z) = (1.00, 0.00, 0.00), against −0.23 for one across that. Of the −0.39, −0.03 comes from the electrons with the atoms held, and −0.36 from the atoms' shifts, to which the vibration at 168 cm⁻¹ (82% Sc and 18% Te, by kinetic energy) gives −0.76. The harvesting figure e₃₁,f²/ε is up to 0.81 GPa, with the normal along (x, y, z) = (0.00, −1.00, 0.07), where the film's relative permittivity is 20.9.", "In size, the largest longitudinal d is 12.5 pC/N, along (x, y, z) = (0.00, −0.90, 0.43). The largest voltage coefficient g of a plate with electrodes on its faces, which is d over the free crystal's permittivity, both along its normal, is 73.3 mV m/N, along (x, y, z) = (0.00, −0.87, 0.50). The largest shear coefficient of any cut is 23.5 pC/N in size, with the field along a, and the shear in a plane that contains the field. The hydrostatic coefficient, which is the polarisation that an equal pressure on all sides gives, is 2.4 pC/N in size. For a field along the polar axis, in whichever sense gives the larger result, the least of the three principal strain coefficients is −3.3 pC/N.", "Spin–orbit coupling more than halves the gap in r²SCAN+rVV10, so these values, which leave it out, may be far off.", "The remaining notes are on the crystal's structure and ground state.", "Another structure of this formula, one built by analogy with a form of AgScSe₂, in space group P-3m1, lies 17 meV per atom below the crystal."]}, "run_times": {"this_property": ["r²SCAN+rVV10 finite-difference Γ-point phonons with their ground state (4 atoms, 242 k-points): 17 s on 16 vCPUs (AMD EPYC).", "r²SCAN DFPT permittivity and Born charges with their ground state (4 atoms, 242 k-points, 512-point k-mesh for the density and further k-points of its own for the field's response): 3.1 min on 4 vCPUs (Intel Xeon).", "r²SCAN+rVV10 single point with Berry-phase polarisation, 5 runs (4 atoms, 8×8×8 k-mesh): 13 to 21 s each on 4 vCPUs (AMD EPYC), summing to 97 s.", "Together these used 23 vCPU-minutes."]}}